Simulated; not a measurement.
{"formula": "Ti4AlCN2", "space_group": "P6_3/mmc", "property": "relaxed structure and formation energy", "method": {"name": "r²SCAN", "program": "dft", "known_error": "On compounds other than oxides and halides in our tests, it missed measured formation enthalpies by 0.06 eV per atom and volumes by 1.6% on average. Its competing phases and elements may have used any of our builds. Put on one zero, their energies agreed within 0.13 meV per atom in nine of ten, but about one magnetic run in fifty ended in another state."}, "notes": ["A learned potential took the relaxation's first steps, and DFT finished it. No distortion of lower symmetry was looked for, except any that an order of spins or orbitals brings, so the crystal may be unstable against one.", "The hull is built from a list of measured and predicted phases of these elements, in the same method. Most of those were relaxed by a learned potential and then loosely by DFT, which in a few left the potential's cell as it was.", "In our tests the cohesive energies of 22 transition metals missed by 0.4 eV per atom on average, and a compound carries its elements' errors in proportion.", "The states at the Fermi level are averaged over about 0.1 eV.", "A label such as Ti1 counts that element's sites, in the structure's order.", "The formation energy is relative to ω-Ti (lower in r²SCAN than its usual form), fcc Al, graphite and N₂ molecules.", "Our list of phases has no other structure of this formula, so none was compared."], "values": {"formation_energy_eV_per_atom": -1.395, "energy_above_hull_meV_per_atom": 9, "cohesive_energy_eV_per_atom": 6.34, "band_gap_eV": 0.0, "states_at_fermi_level_per_eV_per_atom": 0.43, "unenhanced_sommerfeld_coefficient_mJ_per_K2_per_mol_of_atoms": 1.01, "density_g_per_cm3": 4.69, "volume_Å3_per_atom": 11.45, "magnetic_order": "none", "dimensions_of_bonding": 3, "is_polar": false, "nearest_neighbours_Å": {"Ti–N": 2.07, "Ti–C": 2.13, "Ti–Al": 2.82}, "neighbours": {"Ti1": "3 N at 2.07 Å, 3 Al at 2.82 Å and 9 Ti (3 at 2.96 and 6 at 3.00 Å)", "Ti2": "3 C at 2.13 Å, 3 N at 2.15 Å and 12 Ti (3 at 2.96, 6 at 3.00 and 3 at 3.02 Å) [TiC₃N₃ octahedron]", "Al": "6 Ti at 2.82 Å and 6 Al at 3.00 Å [anticuboctahedron]", "C": "6 Ti at 2.13 Å", "N": "6 Ti (3 at 2.07 and 3 at 2.15 Å)"}, "lowest_mixture_of_other_formulas": [{"formula": "Ti6C3N2", "space_group": "C2/m", "share_of_atoms": 0.458, "formation_energy_eV_per_atom": -1.376, "structure_is_by_analogy": true}, {"formula": "AlTi4N3", "space_group": "P6_3/mmc", "share_of_atoms": 0.417, "formation_energy_eV_per_atom": -1.639, "structure_is_from": "the Materials Project"}, {"formula": "TiAl3", "space_group": "I4/mmm", "share_of_atoms": 0.083, "formation_energy_eV_per_atom": -0.44}, {"formula": "Ti2AlN", "space_group": "P6_3/mmc", "share_of_atoms": 0.042, "formation_energy_eV_per_atom": -1.288, "structure_is_from": "the Materials Project"}], "energy_above_that_mixture_meV_per_atom": 9}, "structure": {"cell": {"a": 3.003, "c": 23.45}, "sites": [["Ti", "4e", 0, 0, 0.1551], ["Ti", "4f", "1/3", "2/3", 0.0528], ["Al", "2c", "1/3", "2/3", 0.25], ["C", "2a", 0, 0, 0], ["N", "4f", "1/3", "2/3", 0.6068]], "relaxed_in": "r²SCAN", "before_relaxation": {"source": "a calculated one, made by putting other elements into a structure from the Materials Project or the Crystallography Open Database and relaxing it with the learned potential PET-OMat", "space_group": "P6_3/mmc", "cell": {"a": 3.029, "c": 23.41}, "sites": [["Ti", "4e", 0, 0, 0.1548], ["Ti", "4f", "1/3", "2/3", 0.0523], ["Al", "2c", "1/3", "2/3", 0.25], ["C", "2a", 0, 0, 0], ["N", "4f", "1/3", "2/3", 0.6073]]}}, "notes_on_the_results": {"notes": ["Through its 3 N, Ti1 shares edges with 3 Ti, and corners with 9 Ti (Ti–N–Ti 93 to 177°). Through its 3 C and 3 N, Ti2 shares edges with 12 Ti, and corners with 6 Ti (Ti–N/C–Ti 177 to 180°). That count leaves out Al.", "No lower state came from starting with parallel or opposed spins."]}, "run_times": {"relaxation_and_ground_state": ["The learned potential PET-MAD, first guess at the structure, which DFT may not use (16 atoms): 13 s on 4 vCPUs (AMD EPYC).", "r²SCAN single point, 8 runs (16 atoms): from 11 s (288 k-points, light settings) to 30 s (288 k-points, spin-polarised, light settings) on 4 vCPUs (AMD EPYC), summing to 2.9 min.", "r²SCAN single point, 3 runs (spin-polarised, light settings): from 10 s (16 atoms, 288 k-points) to 35 s (32 atoms, 144 k-points) on 16 vCPUs (AMD EPYC), summing to 76 s.", "r²SCAN relaxation (16 atoms, 288 k-points, 8 steps): 13 s on 16 vCPUs (AMD EPYC).", "r²SCAN single point with band energies (16 atoms, 338 k-points, bands at 122 k-points): 12 s on 16 vCPUs (AMD EPYC).", "Together these used 39 vCPU-minutes."]}}